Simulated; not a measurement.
{"formula": "Au5InTe", "space_group": "P4/mmm", "property": "relaxed structure and formation energy", "method": {"name": "r²SCAN", "program": "dft", "known_error": "On alloys and other crystals with few anions or none in our tests, it missed measured formation enthalpies by 0.05 eV per atom and volumes by 1.5% on average. Its competing phases and elements may have used any of our builds. Put on one zero, their energies agreed within 0.13 meV per atom in nine of ten, but about one magnetic run in fifty ended in another state."}, "notes": ["A learned potential took the relaxation's first steps, and DFT finished it. No distortion of lower symmetry was looked for, except any that an order of spins or orbitals brings, so the crystal may be unstable against one.", "The values with spin–orbit coupling rest on a further run, with no atom moved. All the others leave it out.", "The hull is built from a list of measured and predicted phases of these elements, in the same method. Most of those were relaxed by a learned potential and then loosely by DFT, which in a few left the potential's cell as it was.", "In our tests the cohesive energies of 22 transition metals missed by 0.4 eV per atom on average, and a compound carries its elements' errors in proportion.", "The states at the Fermi level are averaged over about 0.1 eV.", "A label such as Au1 counts that element's sites, in the structure's order.", "The formation energy is relative to fcc Au, tetragonal In and trigonal Te.", "Our list of phases has no other structure of this formula, so none was compared."], "structure": {"cell": {"a": 4.155, "c": 8.387}, "sites": [["Au", "1a", 0, 0, 0], ["Au", "4i", 0, 0.5, 0.2492], ["In", "1c", 0.5, 0.5, 0], ["Te", "1b", 0, 0, 0.5]], "relaxed_in": "r²SCAN", "before_relaxation": {"source": "a calculated one from the Alexandria database", "space_group": "P4/mmm", "cell": {"a": 4.149, "c": 8.625}, "sites": [["Au", "1a", 0, 0, 0], ["Au", "4i", 0, 0.5, 0.2533], ["In", "1c", 0.5, 0.5, 0], ["Te", "1b", 0, 0, 0.5]]}}, "values": {"formation_energy_eV_per_atom": -0.005, "energy_above_hull_meV_per_atom": 132, "cohesive_energy_eV_per_atom": 3.12, "band_gap_eV": 0.0, "states_at_fermi_level_per_eV_per_atom": 0.34, "unenhanced_sommerfeld_coefficient_mJ_per_K2_per_mol_of_atoms": 0.81, "density_g_per_cm3": 14.08, "volume_Å3_per_atom": 20.68, "magnetic_order": "none", "formation_energy_with_spin_orbit_eV_per_atom": 0.002, "band_gap_with_spin_orbit_eV": 0.0, "states_at_fermi_level_with_spin_orbit_per_eV_per_atom": 0.34, "dimensions_of_bonding": 3, "is_polar": false, "nearest_neighbours_Å": {"Au–Au": 2.94, "Au–In": 2.94, "Au–Te": 2.96}, "neighbours": {"Au1": "4 In at 2.94 Å and 8 Au at 2.95 Å [cuboctahedron]", "Au2": "6 Au (4 at 2.94 and 2 at 2.95 Å), 2 In at 2.95 Å and 2 Te at 2.96 Å", "In": "12 Au (4 at 2.94 and 8 at 2.95 Å) [cuboctahedron]", "Te": "8 Au at 2.96 Å"}, "lowest_mixture_of_other_formulas": [{"formula": "Au", "share_of_atoms": 0.714}, {"formula": "InTe", "space_group": "P6_3/mmc", "share_of_atoms": 0.286, "formation_energy_eV_per_atom": -0.48, "structure_is_by_analogy": true}], "energy_above_that_mixture_meV_per_atom": 132}, "notes_on_the_results": {"notes": ["No lower state came from starting with parallel spins."]}, "run_times": {"relaxation_and_ground_state": ["The learned potential PET-MAD, first guess at the structure, which DFT may not use (7 atoms): 16 s on 4 vCPUs (Intel Xeon).", "r²SCAN single point, 5 runs (7 atoms): from 6 s (216 k-points, light settings) to 14 s (576 k-points) on 4 vCPUs (AMD EPYC), summing to 48 s.", "r²SCAN relaxation (7 atoms, 294 k-points, 6 steps): 15 s on 4 vCPUs (AMD EPYC).", "r²SCAN single point with band energies (7 atoms, 294 k-points, bands at 160 k-points): 12 s on 4 vCPUs (AMD EPYC).", "r²SCAN single point with density of states (7 atoms, 128 k-points, 1,024-point k-mesh for the density of states): 14 s on 4 vCPUs (AMD EPYC).", "r²SCAN+SOC single point with density of states (7 atoms, 128 k-points, 1,024-point k-mesh for the density of states): 16 s on 16 vCPUs (AMD EPYC).", "Together these used 11 vCPU-minutes."]}}